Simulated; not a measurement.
{"material": "amorphous Si₆₅Ca₁₉La₁₆ oxynitride with 38% N", "family": "silicate glasses and oxynitrides", "design": {"base": "Si", "second": "Ca", "second_percent": 19, "third": "La", "third_percent": 16, "fourth": null, "fourth_percent": 0, "nitrogen": 38}, "nominal_atomic_percent": {"Ca": 7.74, "La": 6.52, "N": 22.51, "O": 36.73, "Si": 26.49}, "method": "One cell of this glass, which learned potentials quenched from the melt and DFT then relaxed. One cell's values scatter about the glass's. Springs kept the hot anions from pairing. So fast a quench leaves more disorder than a real glass has, and the composition may really crystallise or unmix. VASP then calculated the cells in r²SCAN+rVV10 at one k-point, without spin. A cell counts as relaxed if no force is over 0.15 eV/Å. A learned potential proposes how the ions follow a strain or a field, and directions in which it slides are pinned. That can leave one cell's modulus a fifth too high. The moduli are Voigt's averages, an upper bound. Neighbours are counted within 1.32 times the cation's usual distance to its three nearest anions, and their means are over the cations. The mean bond length averages each kind of bond's median. The formation energy is from the elements' crystals and molecules, whose runs had their own cutoff and k-meshes, with no correction. The electrons' responses are plain r²SCAN's. The spectrum is of independent electrons on a finer mesh, with the empty bands raised by HSE06's shift. Tauc's line is fitted where α is 30,000 to 200,000 per cm, and no gap is given where it ends well below the cells' lowest transitions. The index is at 633 nm, from ε∞ in a finite field, with that spectrum's dispersion.", "check_against_measurements": {"summary": "Against measurements on dense films and bulk glasses of oxides and oxynitrides, this method's mean error, and its root-mean-square error in a change, were: density 1% low and 5% (45 cases); Young's modulus 18% low and 21% (29 cases); index 1% high and 3% (34 cases); dielectric constant κ 3% low and 37% (76 cases); Tauc gap 13% low and 23% (31 cases, and 1 with no value). Over amorphous materials of all sorts, they were 1% high and 2% for 50 bond lengths, and 1% high and 13% for 53 coordination numbers. No formation energy or thermal conductivity was compared.", "properties": {"density": {"bar": "met", "least_change_taken_as_resolved": "12%"}, "Young's modulus": {"bar": "missed, with an error in a change of 21% (23% among films), against a bar of 11% and 64% for predicting no change", "least_change_taken_as_resolved": "26%"}, "refractive index": {"bar": "missed, with an error in a change of 4.1% among films, against a bar of 3.5% and 19% for predicting no change", "least_change_taken_as_resolved": "7%"}, "dielectric constant κ": {"bar": "missed, with an error in a change of 37% (45% among films), against a bar of 15% and 90% for predicting no change", "least_change_taken_as_resolved": "45%"}, "Tauc gap": {"bar": "missed, with an error in a change of 23%, against a bar of 9% and 39% for predicting no change", "least_change_taken_as_resolved": "26%"}, "mean bond length": {"bar": "missed, with an error in a change of 2.7% among films, against a bar of 2% and 22% for predicting no change", "least_change_taken_as_resolved": "4%"}, "mean coordination number": {"bar": "missed, with an error in a change of 13% (15% among films), against a bar of 10% and 69% for predicting no change", "least_change_taken_as_resolved": "17%"}}}, "atoms_in_the_cell": {"Ca": 7, "La": 7, "N": 23, "O": 37, "Si": 27}, "density_g_per_cm3": 3.434, "youngs_modulus_gpa": 73.956, "mean_coordination": 4.707, "mean_bond_length_angstrom": 2.035, "formation_energy_ev_per_atom": -2.418, "static_dielectric_constant": 11.413, "refractive_index": 1.816, "tauc_gap_ev": 5.022, "bulk_modulus_gpa": 55.817, "shear_modulus_gpa": 28.908, "electronic_dielectric_constant": 3.223, "hse06_gap_between_levels_at_gamma_ev": 4.005, "failures": [], "structure_from_the_learned_potential": {"cubic_cell_side_angstrom": 11.307, "positions_angstrom": {"Ca": [[0.124, 5.004, 9.356], [2.017, 7.775, 9.795], [10.143, 9.067, 9.092], [2.752, 4.584, 7.187], [7.038, 1.19, 5.048], [8.41, 1.528, 8.398], [3.721, 1.47, 8.686]], "La": [[7.191, 6.031, 5.211], [7.016, 7.631, 11.122], [2.337, 10.76, 2.531], [1.5, 7.074, 3.161], [9.859, 8.888, 2.275], [10.701, 3.832, 2.928], [5.988, 9.613, 3.331]], "N": [[9.74, 11.2, 1.286], [8.95, 8.462, 6.851], [2.671, 0.986, 4.334], [9.768, 4.81, 11.0], [5.126, 7.165, 4.497], [2.826, 1.058, 0.528], [11.003, 7.137, 5.353], [3.073, 10.554, 7.967], [5.449, 7.363, 1.691], [0.89, 8.634, 7.762], [2.396, 2.256, 6.566], [5.852, 4.905, 3.313], [4.878, 0.761, 6.354], [2.418, 3.893, 0.256], [1.012, 10.897, 6.097], [10.648, 4.1, 5.473], [10.999, 1.42, 5.091], [8.056, 10.429, 8.61], [3.995, 2.959, 2.312], [7.674, 2.845, 10.169], [0.712, 5.812, 7.267], [3.507, 5.798, 2.208], [2.496, 7.284, 5.649]], "O": [[0.379, 1.978, 0.935], [7.579, 0.091, 3.104], [4.71, 0.216, 2.204], [1.595, 4.217, 2.935], [4.399, 5.771, 10.942], [6.624, 2.662, 3.135], [9.229, 5.825, 7.02], [7.432, 4.402, 1.075], [4.408, 9.449, 5.694], [4.675, 3.008, 4.991], [6.11, 9.494, 10.412], [7.602, 9.504, 1.514], [0.751, 9.063, 2.429], [0.015, 6.998, 10.587], [7.306, 10.351, 5.696], [7.284, 0.595, 0.404], [2.919, 7.897, 0.482], [9.593, 11.08, 6.778], [8.577, 7.782, 4.221], [6.849, 6.668, 7.344], [2.325, 5.595, 9.384], [8.641, 7.354, 9.275], [5.588, 9.917, 7.905], [10.745, 2.251, 7.807], [8.508, 4.581, 3.525], [10.229, 1.251, 10.177], [9.253, 2.572, 1.073], [9.132, 7.391, 0.675], [5.277, 2.149, 0.2], [8.606, 2.355, 6.265], [10.237, 9.734, 4.728], [1.312, 2.212, 9.744], [6.078, 0.759, 9.43], [10.97, 6.1, 1.876], [3.933, 3.666, 9.138], [0.509, 11.117, 8.732], [3.323, 8.795, 3.51]], "Si": [[4.991, 6.361, 3.005], [1.786, 2.261, 0.069], [10.297, 6.284, 0.354], [10.198, 1.316, 0.551], [5.127, 3.337, 3.473], [10.2, 2.611, 6.114], [0.103, 1.353, 9.028], [3.725, 1.689, 5.537], [8.239, 10.069, 6.964], [4.023, 6.831, 0.867], [4.26, 1.514, 1.312], [3.774, 8.137, 4.979], [10.705, 5.588, 6.236], [8.036, 11.115, 1.576], [2.861, 4.199, 1.933], [8.346, 7.064, 7.747], [6.607, 1.684, 10.732], [8.536, 3.722, 0.007], [10.716, 11.057, 5.613], [7.258, 4.147, 2.643], [9.694, 8.249, 5.317], [3.349, 4.672, 10.237], [1.464, 1.201, 5.53], [6.458, 10.413, 9.161], [4.425, 10.517, 6.946], [1.502, 10.23, 7.591], [1.093, 7.375, 6.604]]}}, "structure_relaxed_by_dft": {"cubic_cell_side_angstrom": 11.226, "positions_angstrom": {"Ca": [[0.304, 4.9, 9.389], [2.132, 7.829, 9.697], [10.075, 8.873, 9.158], [2.75, 4.642, 7.08], [6.956, 1.185, 5.014], [8.328, 1.51, 8.313], [3.691, 1.475, 8.637]], "La": [[7.152, 5.796, 5.21], [6.951, 7.539, 11.054], [2.387, 10.578, 2.472], [1.469, 6.968, 3.217], [9.784, 8.787, 2.28], [10.613, 3.753, 2.882], [6.026, 9.48, 3.432]], "N": [[9.69, 11.132, 1.279], [8.893, 8.398, 6.849], [2.648, 0.946, 4.281], [9.758, 4.794, 10.916], [5.11, 7.023, 4.546], [2.808, 1.059, 0.441], [10.928, 7.084, 5.34], [3.032, 10.464, 7.94], [5.437, 7.363, 1.756], [0.853, 8.568, 7.74], [2.371, 2.26, 6.488], [5.809, 4.841, 3.236], [4.84, 0.726, 6.317], [2.406, 3.93, 0.204], [0.959, 10.833, 6.064], [10.56, 4.082, 5.378], [10.88, 1.42, 5.001], [7.996, 10.333, 8.61], [3.914, 2.934, 2.28], [7.622, 2.852, 10.058], [0.649, 5.731, 7.281], [3.486, 5.786, 2.19], [2.517, 7.104, 5.744]], "O": [[0.364, 2.04, 0.896], [7.558, 0.08, 3.117], [4.689, 0.219, 2.178], [1.56, 4.256, 2.891], [4.437, 5.81, 10.889], [6.581, 2.604, 2.981], [9.097, 5.764, 6.924], [7.366, 4.477, 0.973], [4.371, 9.336, 5.687], [4.72, 2.925, 4.928], [5.997, 9.402, 10.387], [7.554, 9.428, 1.518], [0.75, 8.979, 2.46], [0.107, 6.962, 10.487], [7.216, 10.239, 5.676], [7.242, 0.603, 0.398], [2.935, 7.953, 0.514], [9.454, 11.053, 6.719], [8.467, 7.671, 4.223], [6.738, 6.621, 7.257], [2.447, 5.661, 9.256], [8.523, 7.22, 9.218], [5.553, 9.805, 7.878], [10.641, 2.251, 7.7], [8.448, 4.517, 3.419], [10.131, 1.305, 10.083], [9.145, 2.58, 1.06], [9.131, 7.448, 0.532], [5.25, 2.187, 0.203], [8.491, 2.402, 6.189], [10.111, 9.656, 4.706], [1.285, 2.267, 9.625], [6.013, 0.753, 9.368], [10.85, 6.142, 1.879], [3.986, 3.669, 9.058], [0.484, 11.054, 8.687], [3.277, 8.618, 3.562]], "Si": [[4.964, 6.315, 3.018], [1.78, 2.287, 0.026], [10.267, 6.28, 0.32], [10.11, 1.331, 0.533], [5.096, 3.273, 3.392], [10.096, 2.611, 6.031], [0.08, 1.376, 8.93], [3.697, 1.652, 5.486], [8.156, 9.979, 6.959], [4.018, 6.866, 0.905], [4.219, 1.502, 1.272], [3.763, 7.979, 5.035], [10.604, 5.53, 6.205], [7.989, 11.036, 1.572], [2.831, 4.204, 1.892], [8.234, 7.0, 7.681], [6.564, 1.699, 10.646], [8.491, 3.741, 11.183], [10.59, 10.995, 5.566], [7.196, 4.108, 2.525], [9.593, 8.168, 5.305], [3.416, 4.704, 10.139], [1.433, 1.197, 5.46], [6.396, 10.32, 9.148], [4.39, 10.413, 6.928], [1.457, 10.158, 7.549], [1.065, 7.288, 6.624]]}}, "run_times": ["melt and quench on the learned potential PET-MAD-S 1.6 (with VASP's single points, to correct its pressure), 6 runs (98 to 103 atoms): 8,513 to 9,516 s each on 4 vCPUs (AMD EPYC).", "r²SCAN+rVV10 relaxation in VASP, 6 runs (98 to 103 atoms): 309 to 1,282 s each on 16 vCPUs (AMD EPYC, Intel Xeon).", "r²SCAN response to a field in VASP, 4 runs (98 to 103 atoms): 1,578 to 2,744 s each on 16 vCPUs (AMD EPYC, Intel Xeon).", "r²SCAN response to a field in VASP (again, by damped steps, as the Born charges had missed their sum rule), 2 runs (98 atoms): 2,546 to 3,207 s each on 16 vCPUs (AMD EPYC).", "r²SCAN+rVV10 force constants in VASP, 4 runs (98 to 103 atoms): 506 to 851 s each on 16 vCPUs (AMD EPYC, Intel Xeon).", "r²SCAN+rVV10 elastic constants in VASP, 6 runs (98 to 103 atoms): 897 to 1,865 s each on 16 vCPUs (AMD EPYC).", "HSE06 levels in VASP, 4 runs (98 to 103 atoms): 163 to 358 s each on 16 vCPUs (AMD EPYC, Intel Xeon).", "r²SCAN optical spectrum in VASP, 4 runs (98 to 103 atoms): 722 to 1,026 s each on 16 vCPUs (AMD EPYC, Intel Xeon)."]}